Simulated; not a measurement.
{"formula": "Ca2MgP2", "space_group": "Cmc2_1", "property": "Pockels effect", "method": {"name": "r²SCAN perturbation theory for χ⁽²⁾, the Raman tensors, the Born charges and the vibrations at Γ, in a clamped cell at 0 K and at low optical frequency", "program": "The DFT code, with our own scripts for combining those by Veithen, Gonze and Ghosez's formula", "known_error": "In our tests on ten bulk crystals with gaps over 1.5 eV in r²SCAN, a main entry was typically 16% from the measured one and 0.6 to 1.3 times it, but three or four times off against films of AlN and GaN, and other entries were rougher."}, "notes": ["r is in Voigt's notation, with x, y and z along a, b and c. Symmetry gives the entries that aren't listed, and all change sign in the inverted crystal.", "Each largest value is over all polarisations of the light and directions of the field. The field's sense, which isn't given, is the one that makes r positive, and its parts' signs follow that.", "A field E changes the refractive index n by −n³rE/2.", "The remaining notes are on the crystal's structure and ground state.", "The gap in r²SCAN is typically 20 to 30% too narrow, by our tests."], "values": {"largest_r_pm_per_V": 1.59, "largest_n3r_pm_per_V": 30.0, "largest_n3r_over_the_permittivity_along_the_field_pm_per_V": 2.08, "of_the_largest_r": {"light_polarised": "along b", "field": "along c", "electrons_part_pm_per_V": 0.64, "ions_part_pm_per_V": 0.94, "clamped_permittivity_along_the_field": 14.4, "vibrations_that_give_most": [{"frequency_cm-1": 222, "part_pm_per_V": 0.99, "kinetic_energy": "50% on Ca and 46% on P"}, {"frequency_cm-1": 250, "part_pm_per_V": -0.79, "kinetic_energy": "74% on P and 20% on Mg"}, {"frequency_cm-1": 270, "part_pm_per_V": 0.36, "kinetic_energy": "71% on P and 25% on Mg"}]}, "r_pm_per_V": {"r23": 1.59, "r42": 1.14, "r13": 0.47, "r33": -0.46, "r51": -0.3}, "electrons_parts_pm_per_V": {"r23": 0.64, "r42": 0.64, "r13": -0.2, "r33": 0.14, "r51": -0.21}, "ions_parts_pm_per_V": {"r23": 0.94, "r42": 0.5, "r13": 0.68, "r33": -0.6, "r51": -0.1}, "refractive_indices_for_light_polarised": {"along a": 2.677, "along b": 2.663, "along c": 2.664}}, "structure": {"cell": {"a": 4.175, "b": 15.83, "c": 7.132}, "sites": [["Ca", "4a", 0, 0.0371, 0], ["Ca", "4a", 0, 0.2021, 0.3394], ["Mg", "4a", 0, 0.4029, 0.1541], ["P", "4a", 0, 0.1757, 0.7454], ["P", "4a", 0, 0.44, 0.7952]], "relaxed_in": "r²SCAN", "starting_structure": "a calculated one, made by putting other elements into a structure from the Materials Project or the Crystallography Open Database and relaxing it with the learned potential PET-OMat"}, "ground_state": {"method": "r²SCAN", "program": "dft", "energy_above_hull_meV_per_atom": 0, "magnetic_order": "none"}, "notes_on_the_results": {"notes": ["The electrons' response keeps r²SCAN's own gap, which is about 1.8 eV on its k-mesh, though a mesh can miss the band edges. The cell is clamped, as above its acoustic resonances, so the part that a piezoelectric strain adds is left out.", "The product n³r is largest for about the same light and field as r.", "The ratio of n³r to the clamped permittivity along the field is largest for about the same light and field as r."]}, "run_times": {"this_property": ["r²SCAN DFPT Raman tensors and χ⁽²⁾ with their ground state (10 atoms, 48 k-points, 162-point k-mesh for the density and further k-points of its own for the field's response): 2.6 min on 16 vCPUs (AMD EPYC).", "r²SCAN DFPT Γ-point phonons, permittivity and Born charges with their ground state (10 atoms, 60 k-points, further k-points of its own for the field's response): 31 s on 16 vCPUs (AMD EPYC).", "Together these used 50 vCPU-minutes."]}}